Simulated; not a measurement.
{"material": "amorphous B₃₅Si₃₃Al₃₂ oxynitride with 38% N", "family": "silicate glasses and oxynitrides", "design": {"base": "Si", "second": "Al", "second_percent": 32, "third": "B", "third_percent": 35, "fourth": null, "fourth_percent": 0, "nitrogen": 38}, "nominal_atomic_percent": {"Al": 13.34, "B": 14.59, "N": 22.16, "O": 36.16, "Si": 13.75}, "method": "One cell of this glass, which learned potentials quenched from the melt and DFT then relaxed. One cell's values scatter about the glass's. Springs kept the hot anions from pairing. So fast a quench leaves more disorder than a real glass has, and the composition may really crystallise or unmix. VASP then calculated the cells in r²SCAN+rVV10 at one k-point, without spin. A cell counts as relaxed if no force is over 0.15 eV/Å. A learned potential proposes how the ions follow a strain or a field, and directions in which it slides are pinned. That can leave one cell's modulus a fifth too high. The moduli are Voigt's averages, an upper bound. Neighbours are counted within 1.32 times the cation's usual distance to its three nearest anions, and their means are over the cations. The mean bond length averages each kind of bond's median. The formation energy is from the elements' crystals and molecules, whose runs had their own cutoff and k-meshes, with no correction. The electrons' responses are plain r²SCAN's. The spectrum is of independent electrons on a finer mesh, with the empty bands raised by HSE06's shift. Tauc's line is fitted where α is 30,000 to 200,000 per cm, and no gap is given where it ends well below the cells' lowest transitions. The index is at 633 nm, from ε∞ in a finite field, with that spectrum's dispersion.", "check_against_measurements": {"summary": "Against measurements on dense films and bulk glasses of oxides and oxynitrides, this method's mean error, and its root-mean-square error in a change, were: density 1% low and 5% (45 cases); Young's modulus 18% low and 21% (29 cases); index 1% high and 3% (34 cases); dielectric constant κ 3% low and 37% (76 cases); Tauc gap 13% low and 23% (31 cases, and 1 with no value). Over amorphous materials of all sorts, they were 1% high and 2% for 50 bond lengths, and 1% high and 13% for 53 coordination numbers. No formation energy or thermal conductivity was compared.", "properties": {"density": {"bar": "met", "least_change_taken_as_resolved": "12%"}, "Young's modulus": {"bar": "missed, with an error in a change of 21% (23% among films), against a bar of 11% and 64% for predicting no change", "least_change_taken_as_resolved": "26%"}, "refractive index": {"bar": "missed, with an error in a change of 4.1% among films, against a bar of 3.5% and 19% for predicting no change", "least_change_taken_as_resolved": "7%"}, "dielectric constant κ": {"bar": "missed, with an error in a change of 37% (45% among films), against a bar of 15% and 90% for predicting no change", "least_change_taken_as_resolved": "57%"}, "Tauc gap": {"bar": "missed, with an error in a change of 23%, against a bar of 9% and 39% for predicting no change", "least_change_taken_as_resolved": "26%"}, "mean bond length": {"bar": "missed, with an error in a change of 2.7% among films, against a bar of 2% and 22% for predicting no change", "least_change_taken_as_resolved": "4%"}, "mean coordination number": {"bar": "missed, with an error in a change of 13% (15% among films), against a bar of 10% and 69% for predicting no change", "least_change_taken_as_resolved": "17%"}}}, "caution": "Some of these results are doubtful; see the notes after them.", "atoms_in_the_cell": {"Al": 14, "B": 15, "N": 23, "O": 37, "Si": 14}, "density_g_per_cm3": 2.54, "youngs_modulus_gpa": 110.961, "mean_coordination": 3.767, "mean_bond_length_angstrom": 1.673, "formation_energy_ev_per_atom": -2.111, "static_dielectric_constant": 6.003, "refractive_index": 1.705, "tauc_gap_ev": 5.38, "bulk_modulus_gpa": 85.588, "shear_modulus_gpa": 43.212, "electronic_dielectric_constant": 2.85, "hse06_gap_between_levels_at_gamma_ev": 4.856, "failures": [], "structure_from_the_learned_potential": {"cubic_cell_side_angstrom": 10.675, "positions_angstrom": {"Al": [[4.286, 5.213, 0.852], [5.029, 1.444, 5.98], [6.548, 7.098, 0.882], [8.01, 8.532, 5.44], [1.386, 5.141, 6.012], [1.293, 6.967, 1.522], [9.199, 9.529, 8.177], [3.619, 7.064, 6.032], [2.544, 8.06, 7.953], [8.713, 10.184, 2.812], [2.181, 4.486, 2.593], [2.04, 9.78, 2.372], [4.89, 9.145, 6.81], [1.296, 0.147, 7.885]], "B": [[5.501, 4.36, 6.902], [10.42, 8.921, 1.259], [4.109, 10.188, 3.893], [2.242, 9.87, 5.404], [9.232, 6.998, 7.85], [5.683, 7.168, 4.75], [0.302, 7.689, 9.614], [8.288, 1.697, 1.376], [6.001, 9.485, 4.18], [2.501, 9.971, 10.219], [7.2, 2.751, 7.231], [9.223, 3.728, 9.961], [4.904, 3.562, 3.256], [6.49, 3.597, 1.411], [2.474, 2.29, 7.091]], "N": [[6.297, 3.846, 2.882], [6.059, 8.41, 5.371], [5.882, 2.976, 6.74], [9.977, 2.903, 9.026], [2.22, 5.47, 0.976], [4.902, 9.228, 3.134], [8.532, 7.11, 6.585], [1.015, 10.316, 6.093], [7.718, 6.267, 2.121], [5.6, 0.052, 7.251], [3.937, 5.657, 9.725], [3.094, 8.942, 6.191], [2.213, 9.632, 8.963], [1.734, 1.896, 8.218], [10.074, 7.998, 8.514], [6.134, 5.255, 7.841], [2.695, 10.327, 4.042], [4.424, 2.856, 4.395], [7.702, 1.599, 7.952], [0.287, 8.03, 0.304], [4.434, 7.542, 7.766], [2.481, 7.987, 2.408], [8.024, 0.299, 1.3]], "O": [[6.007, 0.494, 10.045], [2.756, 10.291, 0.74], [10.173, 0.301, 8.47], [1.118, 2.408, 0.229], [8.498, 4.902, 4.342], [2.385, 4.901, 4.419], [10.611, 6.373, 2.481], [6.441, 6.113, 4.519], [3.923, 4.121, 2.372], [9.861, 4.129, 0.447], [7.372, 2.63, 1.049], [0.35, 9.961, 1.846], [10.435, 5.33, 5.819], [7.93, 4.072, 9.725], [9.551, 2.002, 1.828], [9.007, 5.857, 8.554], [7.415, 9.616, 3.937], [2.274, 3.562, 6.398], [4.916, 6.759, 1.736], [9.052, 7.394, 4.258], [0.845, 3.444, 2.612], [7.727, 9.873, 9.149], [6.652, 8.817, 0.82], [3.35, 1.501, 6.491], [8.135, 3.791, 7.136], [2.122, 6.522, 6.732], [4.394, 4.943, 6.177], [9.752, 0.086, 4.08], [1.524, 4.406, 9.122], [9.876, 1.634, 6.346], [1.538, 6.97, 9.253], [8.958, 9.801, 6.382], [4.312, 6.988, 4.341], [9.213, 8.57, 1.977], [6.338, 6.811, 9.862], [5.177, 0.107, 4.648], [5.754, 4.283, 0.544]], "Si": [[0.987, 2.889, 9.341], [9.155, 7.006, 2.619], [5.19, 6.364, 8.809], [7.731, 4.867, 8.322], [3.483, 3.904, 5.231], [9.407, 1.748, 7.92], [7.052, 10.189, 0.172], [10.145, 0.171, 5.612], [0.03, 3.01, 1.32], [4.074, 7.782, 2.765], [6.605, 0.396, 8.497], [9.101, 6.045, 5.368], [7.204, 5.186, 3.384], [2.292, 5.583, 9.917]]}}, "structure_relaxed_by_dft": {"cubic_cell_side_angstrom": 10.649, "positions_angstrom": {"Al": [[4.262, 5.194, 0.848], [5.02, 1.433, 5.968], [6.528, 7.052, 0.872], [7.996, 8.528, 5.42], [1.374, 5.127, 5.993], [1.284, 6.955, 1.521], [9.181, 9.517, 8.161], [3.594, 7.056, 6.002], [2.546, 8.035, 7.939], [8.717, 10.169, 2.801], [2.179, 4.469, 2.592], [2.021, 9.792, 2.363], [4.887, 9.113, 6.79], [1.296, 0.141, 7.88]], "B": [[5.503, 4.341, 6.87], [10.378, 8.909, 1.238], [4.1, 10.178, 3.871], [2.243, 9.865, 5.395], [9.224, 6.989, 7.821], [5.674, 7.154, 4.728], [0.302, 7.676, 9.585], [8.263, 1.678, 1.356], [5.991, 9.481, 4.161], [2.518, 9.954, 10.204], [7.187, 2.732, 7.219], [9.2, 3.729, 9.965], [4.891, 3.539, 3.236], [6.47, 3.581, 1.384], [2.466, 2.28, 7.083]], "N": [[6.281, 3.822, 2.861], [6.053, 8.393, 5.346], [5.88, 2.959, 6.714], [9.95, 2.893, 9.04], [2.216, 5.463, 0.976], [4.893, 9.213, 3.12], [8.505, 7.106, 6.569], [1.018, 10.305, 6.092], [7.701, 6.227, 2.103], [5.588, 0.043, 7.234], [3.93, 5.644, 9.694], [3.093, 8.928, 6.176], [2.221, 9.603, 8.95], [1.734, 1.89, 8.215], [10.07, 7.989, 8.475], [6.128, 5.236, 7.813], [2.689, 10.324, 4.031], [4.398, 2.841, 4.369], [7.682, 1.585, 7.956], [0.268, 8.004, 0.296], [4.43, 7.515, 7.729], [2.464, 7.994, 2.394], [8.026, 0.276, 1.269]], "O": [[5.967, 0.466, 10.031], [2.778, 10.284, 0.751], [10.156, 0.307, 8.468], [1.117, 2.393, 0.259], [8.474, 4.87, 4.342], [2.377, 4.902, 4.408], [10.591, 6.362, 2.488], [6.414, 6.091, 4.489], [3.906, 4.099, 2.347], [9.846, 4.135, 0.477], [7.334, 2.598, 1.027], [0.334, 9.96, 1.813], [10.397, 5.322, 5.825], [7.91, 4.083, 9.723], [9.511, 2.001, 1.839], [9.006, 5.844, 8.525], [7.412, 9.615, 3.919], [2.253, 3.55, 6.378], [4.896, 6.741, 1.724], [9.009, 7.369, 4.245], [0.837, 3.44, 2.641], [7.708, 9.834, 9.139], [6.627, 8.771, 0.824], [3.343, 1.495, 6.477], [8.139, 3.766, 7.136], [2.103, 6.512, 6.705], [4.384, 4.923, 6.156], [9.749, 0.103, 4.069], [1.52, 4.39, 9.113], [9.85, 1.648, 6.343], [1.549, 6.959, 9.226], [8.939, 9.791, 6.37], [4.288, 6.975, 4.317], [9.189, 8.545, 1.986], [6.339, 6.787, 9.822], [5.171, 0.124, 4.631], [5.734, 4.285, 0.528]], "Si": [[0.986, 2.873, 9.345], [9.126, 6.98, 2.61], [5.182, 6.341, 8.774], [7.723, 4.857, 8.311], [3.469, 3.887, 5.214], [9.384, 1.757, 7.92], [7.032, 10.139, 0.171], [10.126, 0.188, 5.606], [0.024, 3.003, 1.349], [4.055, 7.773, 2.745], [6.58, 0.389, 8.487], [9.059, 6.027, 5.364], [7.189, 5.151, 3.371], [2.29, 5.574, 9.891]]}}, "notes_on_the_results": {"known_limit": "Over the 6 cells of amorphous B₃₅Si₃₃Al₃₂ oxynitride with 38% N, 7 of the 90 B atoms have only two neighbours. The learned potential's fast quench often leaves such atoms, so boron's coordination here, and the properties that depend on it, needn't be a real glass's."}, "run_times": ["melt and quench on the learned potential PET-MAD-S 1.6 (with VASP's single points, to correct its pressure), 6 runs (101 to 103 atoms): 6,675 to 7,029 s each on 4 vCPUs (AMD EPYC).", "r²SCAN+rVV10 relaxation in VASP, 6 runs (101 to 103 atoms): 167 to 376 s each on 16 vCPUs (AMD EPYC, Intel Xeon).", "r²SCAN response to a field in VASP, 4 runs (101 to 103 atoms): 424 to 945 s each on 16 vCPUs (AMD EPYC, Intel Xeon).", "r²SCAN+rVV10 force constants in VASP, 4 runs (101 to 103 atoms): 546 to 2,680 s each on 16 vCPUs (AMD EPYC).", "r²SCAN+rVV10 elastic constants in VASP, 6 runs (101 to 103 atoms): 547 to 802 s each on 16 vCPUs (AMD EPYC, Intel Xeon).", "HSE06 levels in VASP, 4 runs (101 to 103 atoms): 81 to 125 s each on 16 vCPUs (AMD EPYC).", "r²SCAN optical spectrum in VASP, 4 runs (101 to 103 atoms): 301 to 633 s each on 16 vCPUs (AMD EPYC, Intel Xeon)."]}